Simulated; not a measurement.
{"title": "Selective deposition: a molecule's loss from a full layer of CF₃COOH [trifluoroacetic acid] on bare TiN(100), by heat", "notation": "A star marks what is bound to the surface. Where an atom or a bond is called the face's, it may be the layer's.", "scope": "Only a few sorts of loss were searched, and “the by-product” is whatever leaves the layer. The molecule's going back as it came isn't among them. What a scission leaves on the metal wasn't followed further. No other isomer of what leaves was searched.", "series": [{"series": "Selective deposition: a molecule's loss from a layer of CF₃COOH [trifluoroacetic acid] on each surface, by heat", "what_changes": "the surface"}, {"series": "Selective deposition: a molecule's loss from a layer of each inhibitor on bare TiN(100), by heat", "what_changes": "the inhibitor"}], "method": {"slab": "The slab was cut from the bulk crystal, with 4 atomic layers. The lowest 2 are held at the bulk's places. Its pattern was then repeated in a wider cell. It carries a layer of C₂O₂F₃ from CF₃COOH, held by O–Ti bonds (CF₃COOH → C₂O₂F₃* + ½ H₂), with 10 in the cell, or 5.6 per nm². Learned potentials proposed that packing, and it's full by our own criterion. For each sort of loss up to three molecules were tried, from the half that the potential finds better held (or the nearest pairs, for a disulfide), and the easiest is given. A weaker one may go sooner, and the last ones later. For this record DFT relaxed all but the 80 held atoms of the slab's 230 (Ti₈₀C₂₀N₈₀O₂₀F₃₀), in a periodic cell of 13.36 by 13.36 Å at 90° (1.78 nm²) that is 27.5 Å high.", "dft": "Plane-wave PAW DFT, with a cutoff of 570 eV (around which the plane waves fade out), a 2×2 mesh of k-points shifted from Γ by 0.5 and 0.5 of a step, Gaussian smearing of 0.2 eV and a dipole correction. Each gas is one molecule in a box, at the same cutoff. Structures were converged on r²SCAN+rVV10's own forces, to 0.03 eV/Å unless a doubt says otherwise, by our optimiser, in which a learned potential only chooses the next point. Each energy is then a single point with a search for lower electronic states, magnetic ones included. The values in optB88-vdW, rev-vdW-DF2 and RPBE are such single points on r²SCAN+rVV10's structures, and not those methods' own minima or saddles. RPBE has no dispersion term, so can put a state that dispersion binds, as it does a large adsorbed molecule, far too high.", "search_for_reactions": "The sorts of reaction were chosen by rule, from the molecule's groups and the face's sites. Each was searched with the potential PET-MAD (PET-MAD-S 1.6, learned from r²SCAN without spin), with D3(BJ) added, from many conformers at a few sites of each kind, by climbing from half-made bonds and by driving them. DFT followed the likeliest paths of the likeliest sorts, going by their tops and by how firmly their products are held. A product is its own path's, and a lower one may lie at another site. A saddle has a negative curvature in DFT, and was followed down on both sides. No barrier was searched for between the layer and a path's own start. A lower path, or another reaction altogether, may exist.", "warnings": "The optimiser's points go through the program's interface for dynamics, which can warn of a trajectory's energy whenever the search jumps to an unrelated structure. A real change of electronic state at a given structure shows against its single point, and is then listed as a doubt.", "states": "All of these are r²SCAN+rVV10's, unless a key names another method. An atom's number is its place in the cell, and a bonded neighbour is any atom within about 1.3 times the sum of the covalent radii, which at a saddle can be a mere contact. Energies count from the surface before the step, with any arriving gas far away. An imaginary wavenumber is from DFT's curvature along a direction that the optimiser's model gave, so its size is a lower limit. Where a molecule has no bound empty level, its LUMO is a state of its box. The dipole is the whole cell's, and is positive where its positive end is on top. Positions are those of the molecule and the atoms that hold it, with the vacuum along +z."}, "known_errors": ["This method's transition states missed our check against measurements: r²SCAN+rVV10 put 18 of 19, mostly of small molecules on silicon and metals, lower against the gas than experiments do, and was off by 0.38 eV on average (76% of their mean size, or 3.7 decades in a rate at 250 °C), and rev-vdW-DF2 by 0.30 eV (59%). A second check judged r²SCAN+rVV10's mean errors by pass marks that we fixed beforehand. Its measurements are mostly of small molecules, and its desorptions mostly of weakly bound ones, near 200 K. The 55 free-energy barriers to desorption from metals were 22% off, mostly too high, which passes, but is no better than guessing one value for all (rev-vdW-DF2 was 30% off, mostly too low, and misses). Without Au and Ag r²SCAN+rVV10's error is 32%, which would miss. The 31 on bare oxides and graphite were 18% off, which passes (rev-vdW-DF2 was 29% off, and misses). The 20 prefactors of desorption were 1.5 decades off, mostly too high, which only just passes, but is no better than guessing one value for all. The 16 free-energy barriers to a first reaction on metals were 26% off, mostly too low, which misses (rev-vdW-DF2 was 26% off, mostly too low, and misses). The 14 free-energy barriers to a layer's decomposition on metals were 51% off, mostly too high, which misses, and is no better than guessing one value for all (rev-vdW-DF2 was 50% off, and misses). The worst was four times too high, in a perfect layer that left its fragments no free site, and 3 more layers gave no value. The 10 chances that a precursor reacts at a collision were 4.2 decades off, too high in 8, which misses, and is no better than guessing one value for all (rev-vdW-DF2 was 4.0 decades off, too high in 8, and misses). About half of those references are our estimates from the dose that saturates a face, whereas the calculation is for its best site. The 12 chances that H₂ or CH₄ reacts at a collision with a metal were 1.6 decades off, too high in 12, which passes (rev-vdW-DF2 was 1.0 decades off, too high in 10, and passes). The 43 full layers' densities were 27% off, which misses. On metals the outcome was right for 42 of 43 molecules that react on heating, and 18 of 27 that leave whole, which misses. Another 5 of its slowest cases hadn't ended. No rate was checked for a precursor of Mo, Ru or Hf, on a native oxide, or for any precursor on a layer.", "Outside the rates, energies are electronic ones, extrapolated to no smearing, with no zero-point, thermal or entropy terms and no spin–orbit coupling. They hold for this slab and coverage, and the slab's size wasn't varied for this case.", "The layer is one small, perfect patch, and its neighbours' rearranging adds noise to every energy. A molecule beside a gap, a step or an earlier loss may go much sooner. One that has made further bonds to the face or to its neighbours, which this layer leaves out, may go much later.", "These are calculated steps on ideal slabs, and no forecast of whether or where a film grows, even where the methods agree. A rule that we built on such steps called 22 of 50 published cases of selective deposition rightly (44%), where always saying “no selectivity” gets 25."], "doubts": ["An acid's layer on a metal may also decompose by C–F scission, which wasn't searched, and so may go far sooner than this.", "Some of these results are doubtful; see the notes after them."], "reactions": [{"sort": "C–C scission", "equation": "C₂F₃O₂* → CF₃* + CO₂", "reacting_bonds": {"where_the_path's_search_began": "with the C brought to a Ti atom bonded to five N and one O, for the third molecule that was tried", "bonds_to_break": ["C204–C206"], "pairs_that_the_search_drew_together": ["C206–Ti138"], "bonds_free_to_break_or_stay": ["O203–Ti135", "O205–Ti138"]}, "outcome": "One saddle was found on the path.", "doubts": ["Some of these results are doubtful; see the notes after them."], "values": [{"quantity": "energy of the highest saddle, from the surface before it", "eV": {"r²SCAN+rVV10": 3.03, "optB88-vdW": 2.8, "rev-vdW-DF2": 2.97, "RPBE": 3.21}, "agreement": "The slab's 3 methods with dispersion agree on the sign, and span 0.23 eV, or 8% of r²SCAN+rVV10's value. RPBE, without dispersion, has the same sign as r²SCAN+rVV10."}, {"quantity": "reaction energy with all the products on the surface, from the surface before it", "eV": {"r²SCAN+rVV10": 1.95, "optB88-vdW": 1.83, "rev-vdW-DF2": 1.94, "RPBE": 2.25}, "agreement": "The slab's 3 methods with dispersion agree on the sign, and span 0.12 eV, or 6% of r²SCAN+rVV10's value. RPBE, without dispersion, has the same sign as r²SCAN+rVV10."}, {"quantity": "reaction energy with the by-product in the gas, from the surface before it", "eV": {"r²SCAN+rVV10": 2.49, "optB88-vdW": 2.24, "rev-vdW-DF2": 2.18, "RPBE": 1.28}, "agreement": "The slab's 3 methods with dispersion agree on the sign, and span 0.31 eV, or 12% of r²SCAN+rVV10's value. RPBE, without dispersion, has the same sign as r²SCAN+rVV10."}, {"quantity": "desorption energy of the by-product, which includes the surface's relaxation afterwards, with no barrier searched for", "eV": {"r²SCAN+rVV10": 0.54, "optB88-vdW": 0.41, "rev-vdW-DF2": 0.24, "RPBE": -0.97}, "agreement": "The slab's 3 methods with dispersion agree on the sign, and span 0.30 eV, or 56% of r²SCAN+rVV10's value. RPBE, without dispersion, has the opposite sign to r²SCAN+rVV10."}], "notes": ["Where two minima follow each other on the path, the saddle between them wasn't located. They can differ in conformation or in bonding."], "states": [{"state": "the path's start", "is": "a minimum", "energy_eV": 0.05, "lengths_Å": {"C204–C206": 1.54, "C206–Ti138": 4.36, "O203–Ti135": 2.05, "O205–Ti138": 2.06}}, {"state": "intermediate 1", "is": "a minimum", "energy_eV": 1.03, "lengths_Å": {"C204–C206": 1.54, "C206–Ti138": 3.63, "O203–Ti135": 1.88, "O205–Ti138": 5.25}, "other_bonds_since_the_reactants": "Ti138–F208 formed"}, {"state": "the saddle", "is": "a saddle", "energy_eV": 3.03, "lengths_Å": {"C204–C206": 2.57, "C206–Ti138": 2.8, "O203–Ti135": 2.34, "O205–Ti138": 5.42}, "imaginary_wavenumber_per_cm": 159, "bonded_neighbours_Å": {"Ti135": "N115 2.05, N147 2.11, N153 2.11, N152 2.12, N141 2.12, O203 2.34", "Ti138": "F208 1.89, N141 2.11, N152 2.12, N143 2.14, N144 2.16, N118 2.28", "O203": "C204 1.17, Ti135 2.34", "C204": "O205 1.15, O203 1.17", "O205": "C204 1.15", "C206": "F207 1.30, F209 1.31"}, "bader_charges_e": {"Ti135": 1.93, "Ti138": 2.07, "O203": -1.25, "C204": 2.36, "O205": -1.12, "C206": 1.33}, "work_function_eV": 5.61, "dipole_e_Å": -3.09, "other_bonds_since_the_reactants": "Ti138–F208 formed, and C206–F208 parted"}, {"state": "the path's end", "is": "a minimum", "energy_eV": 1.95, "lengths_Å": {"C204–C206": 3.1, "C206–Ti138": 2.24, "O203–Ti135": 2.24, "O205–Ti138": 5.25}, "bonded_neighbours_Å": {"Ti135": "N115 2.05, N147 2.10, N153 2.10, N152 2.12, N141 2.13, O203 2.24", "Ti138": "N143 2.11, N144 2.11, N141 2.12, N152 2.12, N118 2.18, C206 2.24", "O203": "C204 1.17, Ti135 2.24", "C204": "O205 1.15, O203 1.17", "O205": "C204 1.15", "C206": "F208 1.37, F209 1.37, F207 1.37, Ti138 2.24"}, "bader_charges_e": {"Ti135": 1.94, "Ti138": 1.94, "O203": -1.26, "C204": 2.39, "O205": -1.11, "C206": 1.41}, "work_function_eV": 5.75, "dipole_e_Å": -3.22}, {"state": "the surface after the step", "is": "a minimum", "lengths_Å": {"C206–Ti138": 2.24}, "bonded_neighbours_Å": {"Ti135": "N115 1.98, N147 2.09, N153 2.09, N152 2.11, N141 2.12", "Ti138": "N144 2.11, N141 2.11, N143 2.11, N152 2.12, N118 2.19, C206 2.24", "C206": "F209 1.36, F207 1.37, F208 1.37, Ti138 2.24"}, "bader_charges_e": {"Ti135": 1.89, "Ti138": 1.95, "C206": 1.43}, "work_function_eV": 5.83, "dipole_e_Å": -3.3}, {"state": "the leaving gas", "is": "a molecule of CO₂", "bonded_neighbours_Å": {"O203": "C204 1.16", "C204": "O203 1.16, O205 1.16", "O205": "C204 1.16"}, "bader_charges_e": {"O203": -1.17, "C204": 2.34, "O205": -1.17}, "homo_lumo_gap_eV": {"r²SCAN+rVV10": 9.0}}], "positions_Å": {"the saddle": "N115 4.01 5.34 10.26; N118 5.34 2.68 10.30; Ti135 4.00 5.35 12.31; Ti138 5.34 2.67 12.58; N141 6.01 4.66 12.38; N143 4.69 0.66 12.26; N144 7.36 1.99 12.23; N147 2.01 6.03 12.28; N152 3.34 3.34 12.36; N153 4.66 7.36 12.27; O203 3.77 6.00 14.54; C204 3.53 5.73 15.65; O205 3.32 5.49 16.75; C206 4.83 3.57 15.18; F207 4.38 2.86 16.17; F208 5.80 2.04 14.30; F209 5.87 4.21 15.65", "the surface after the step": "N115 4.01 5.34 10.24; N118 5.34 2.67 10.24; Ti135 4.00 5.34 12.22; Ti138 5.34 2.69 12.44; N141 6.01 4.69 12.33; N143 4.70 0.68 12.31; N144 7.32 2.00 12.31; N147 2.03 6.02 12.29; N152 3.32 3.35 12.31; N153 4.65 7.33 12.29; C206 5.11 3.10 14.63; F207 3.85 3.41 15.04; F208 5.47 1.98 15.34; F209 5.86 4.12 15.13"}, "notes_on_the_results": {"doubts": ["Intermediate 1 lies 0.99 eV above the path's start. No path up to it was converged, so a higher saddle may lie there."]}}, {"sort": "C–O scission", "equation": "C₂F₃O₂* → C₂F₃O* + O*", "reacting_bonds": {"where_the_path's_search_began": "with the C brought to a Ti atom bonded to five N and one O, for the second molecule that was tried", "bonds_to_break": ["C225–O226"], "pairs_that_the_search_drew_together": ["C225–Ti127"]}, "outcome": "One saddle was found on the path.", "values": [{"quantity": "energy of the highest saddle, from the surface before it", "eV": {"r²SCAN+rVV10": 2.64, "optB88-vdW": 2.56, "rev-vdW-DF2": 2.69, "RPBE": 2.9}, "agreement": "The slab's 3 methods with dispersion agree on the sign, and span 0.13 eV, or 5% of r²SCAN+rVV10's value. RPBE, without dispersion, has the same sign as r²SCAN+rVV10."}, {"quantity": "reaction energy with all the products on the surface, from the surface before it", "eV": {"r²SCAN+rVV10": 2.43, "optB88-vdW": 2.34, "rev-vdW-DF2": 2.5, "RPBE": 2.62}, "agreement": "The slab's 3 methods with dispersion agree on the sign, and span 0.16 eV, or 7% of r²SCAN+rVV10's value. RPBE, without dispersion, has the same sign as r²SCAN+rVV10."}], "states": [{"state": "the saddle", "is": "a saddle", "energy_eV": 2.64, "lengths_Å": {"C225–O226": 2.03, "C225–Ti127": 2.08}, "imaginary_wavenumber_per_cm": 185, "bonded_neighbours_Å": {"Ti127": "O224 1.98, C225 2.08, N150 2.10, N144 2.16, N145 2.17, N149 2.21, N107 2.39", "C225": "O224 1.25, C227 1.53, Ti127 2.08", "O226": "Ti139 1.68"}, "bader_charges_e": {"Ti127": 1.95, "C225": 0.72, "O226": -0.88}, "work_function_eV": 5.83, "dipole_e_Å": -3.31}, {"state": "the path's end", "is": "a minimum", "energy_eV": 2.43, "lengths_Å": {"C225–O226": 2.84, "C225–Ti127": 2.08}, "bonded_neighbours_Å": {"Ti127": "O224 2.05, C225 2.08, N150 2.12, N144 2.12, N149 2.18, N145 2.18, N107 2.35", "C225": "O224 1.23, C227 1.54, Ti127 2.08", "O226": "Ti139 1.62"}, "bader_charges_e": {"Ti127": 1.95, "C225": 0.7, "O226": -0.87}, "work_function_eV": 5.8, "dipole_e_Å": -3.28, "other_bonds_since_the_reactants": "N119–Ti139 parted"}]}], "rates": {"about": "Rates are by transition-state theory, from each named method's energies on r²SCAN+rVV10's structures, with a value for each temperature. The spread is the range of the methods' logarithms. rev-vdW-DF2 and optB88-vdW are close kin, so their agreement shows little. Gases are ideal, with their translation, rigid rotation, symmetry number and spin. Calculated vibrations are r²SCAN+rVV10's harmonic ones, of the whole molecule and of the surface's light atoms that it engages. A small imaginary one counts as real, and any under 50 cm⁻¹ is raised to that. Estimated vibrations come from a rule of ours, which turns a gas's rigid motions into soft vibrations and is fitted to calculated ones, so their prefactors are only typical ones. On 919 calculated states, most of them outside that fit, it misses the free energy's thermal part by 12% on average (about 13-fold in a rate at 280 °C), and by far more with bulky ligands, so it's shifted to match a like calculated state where there is one. Every site is taken to cover 0.2 nm², to match the calculated one, to ignore its neighbours and to trap each molecule that strikes it while it's empty. Desorption follows from that by detailed balance. “At once” marks a constant over kT/h, about 10¹³ s⁻¹, where this theory fails and no spread is given. A reaction's rate is how fast an unreacted site is converted for good, if that were its only reaction. A product can fall back until its by-product leaves, or until a further step uses it up, which is assumed to take a second. Only the time that a site spends unreacted is counted, so a rate can exceed that step's. A layer's group that leaves as a molecule counts as lost only once it's in the gas. Tunnelling, other conformers and a weakly bound molecule's free gliding are left out, so the spread isn't the whole error. These are single steps on an ideal face, and not rates of growth.", "celsius": [150, 250, 350, 450], "reactions": [{"equation": "C₂F₃O₂* → CF₃* + CO₂", "vibrations": "estimated", "over_its_transition_state": {"log10_prefactor_per_second_at_250_C": 13.2, "arrhenius_activation_energy_eV_at_250_C": {"r²SCAN+rVV10": 2.98, "rev-vdW-DF2": 2.93, "optB88-vdW": 2.75}, "log10_rate_constant_per_second": {"r²SCAN+rVV10": [-22.3, -15.5, -10.9, -7.5], "rev-vdW-DF2": [-21.6, -15.0, -10.4, -7.2], "optB88-vdW": [-19.5, -13.3, -9.0, -5.9], "spread": [2.8, 2.2, 1.9, 1.6]}}, "log10_reverse_rate_constant_per_second": {"r²SCAN+rVV10": [0.1, 2.7, 4.4, 5.7], "rev-vdW-DF2": [0.7, 3.1, 4.8, 6.0], "optB88-vdW": [1.4, 3.7, 5.3, 6.4], "spread": [1.3, 1.0, 0.9, 0.7]}, "desorption_of_its_by_product": {"log10_prefactor_per_second_at_250_C": 16.2, "arrhenius_activation_energy_eV_at_250_C": {"r²SCAN+rVV10": 0.53, "optB88-vdW": 0.4}, "log10_rate_constant_per_second": {"r²SCAN+rVV10": [9.9, 11.1, 11.9, 12.5], "rev-vdW-DF2": ["at once", "at once", "at once", "at once"], "optB88-vdW": [11.4, 12.3, 12.9, "at once"]}}, "log10_rate_per_site_per_second_if_it_were_the_only_reaction": {"r²SCAN+rVV10": [-22.3, -15.5, -10.9, -7.5], "rev-vdW-DF2": [-21.6, -15.0, -10.4, -7.2], "optB88-vdW": [-19.5, -13.3, -9.0, -5.9], "spread": [2.8, 2.2, 1.9, 1.6]}}, {"equation": "C₂F₃O₂* → C₂F₃O* + O*", "note": "By r²SCAN+rVV10 at 150 °C its product mostly falls back, so its rate rests on the assumed further step, and would be higher if that is quicker, as when its parts move apart on the metal or one of them desorbs.", "vibrations": "calculated and estimated", "over_its_transition_state": {"log10_prefactor_per_second_at_250_C": 13.2, "log10_rate_constant_per_second": {"r²SCAN+rVV10": [-17.6, -11.7, -7.7, -4.8], "rev-vdW-DF2": [-18.3, -12.3, -8.2, -5.2], "optB88-vdW": [-16.7, -11.0, -7.1, -4.3], "spread": [1.6, 1.3, 1.1, 0.9]}}, "log10_rate_per_site_per_second_if_it_were_the_only_reaction": {"r²SCAN+rVV10": [-28.1, -22.8, -19.2, -16.5], "rev-vdW-DF2": [-29.0, -23.5, -19.8, -17.1], "optB88-vdW": [-27.0, -21.9, -18.4, -15.9], "spread": [2.0, 1.6, 1.4, 1.2]}}]}, "notes_on_the_results": {"doubts": ["The layer is crowded, in that its weakest molecule gains 0.4 eV less than a lone one in r²SCAN+rVV10. Any one molecule's loss can relieve that, so a fast loss may only thin the layer.", "In C₂F₃O₂* → C₂F₃O* + O* nothing was followed to the gas. Its products lie where the path ended, which may be far above their lowest places. So the molecule may decompose nearly as fast as it crosses that top."]}, "run_times": ["r²SCAN+rVV10 relaxation, with the learned potential PET-MAD choosing the steps, 2 runs (227 to 230 atoms): 212 to 792 s each on 32 vCPUs (Intel Xeon).", "r²SCAN+rVV10 single point, with a search for lower electronic states, 9 runs (227 to 230 atoms): 723 to 3,319 s each on 32 vCPUs (AMD EPYC, Intel Xeon).", "search for the step's paths with the learned potential PET-MAD and D3(BJ), 2 runs (230 atoms): 3,915 to 22,796 s each on 32 vCPUs (AMD EPYC).", "r²SCAN+rVV10 search for saddles and their ends in the DFT code, with the learned potential PET-MAD choosing the steps, 2 runs (230 atoms): 9,521 to 12,921 s each on 32 vCPUs (AMD EPYC, Intel Xeon).", "rev-vdW-DF2 single point, with a search for lower electronic states (230 atoms): 458 s on 32 vCPUs (AMD EPYC).", "optB88-vdW single point, with a search for lower electronic states (230 atoms): 1,086 s on 32 vCPUs (Intel Xeon).", "RPBE single point, with a search for lower electronic states (230 atoms): 282 s on 32 vCPUs (AMD EPYC).", "rev-vdW-DF2 single points on 2 structures in the DFT code, with a search for lower electronic states (230 atoms): 1,420 s on 32 vCPUs (Intel Xeon).", "optB88-vdW single points on 2 structures in the DFT code, with a search for lower electronic states (230 atoms): 980 s on 32 vCPUs (AMD EPYC).", "RPBE single points on 2 structures in the DFT code, with a search for lower electronic states (230 atoms): 1,449 s on 32 vCPUs (AMD EPYC).", "r²SCAN+rVV10 relaxation of a molecule in the DFT code, with the learned potential PET-MAD choosing the steps (3 atoms): 33 s on 8 vCPUs (AMD EPYC).", "r²SCAN+rVV10 single point of a molecule in the DFT code, with a search for lower electronic states (3 atoms): 28 s on 8 vCPUs (AMD EPYC).", "rev-vdW-DF2 single point of a molecule in the DFT code, with a search for lower electronic states (3 atoms): 64 s on 8 vCPUs (Intel Xeon).", "optB88-vdW single point of a molecule in the DFT code, with a search for lower electronic states (3 atoms): 58 s on 8 vCPUs (Intel Xeon).", "RPBE single point of a molecule in the DFT code, with a search for lower electronic states (3 atoms): 53 s on 8 vCPUs (Intel Xeon).", "rev-vdW-DF2 single points on 3 structures in the DFT code, with a search for lower electronic states (230 atoms): 760 s on 32 vCPUs (AMD EPYC).", "optB88-vdW single points on 3 structures in the DFT code, with a search for lower electronic states (230 atoms): 4,109 s on 32 vCPUs (Intel Xeon).", "RPBE single points on 3 structures in the DFT code, with a search for lower electronic states (230 atoms): 1,341 s on 32 vCPUs (AMD EPYC).", "r²SCAN+rVV10 force constants by finite differences in the DFT code, 2 runs (230 atoms): 1,147 to 3,416 s each on 32 vCPUs (Intel Xeon)."]}